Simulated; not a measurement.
{"film": "hydrogenated amorphous carbon (a-C:H) with 36% H", "guest": "Nb", "method": "Plane-wave PAW DFT in our DFT code, at Γ, in fixed periodic cells with one added atom of the guest. Many starts were proposed by a learned potential, and r²SCAN found every structure here, with a cutoff of 330 eV, coarse grids and a held total spin. Energies are single points at those structures, with a free spin and the program's search for lower electronic states, in r²SCAN, r²SCAN+rVV10 and PBEsol at 570 eV, and in HSE06 and DD-PBE0 at 510 eV. (The cutoffs are smooth, and the program's warnings quote their upper ends, 10% higher.) Another method may prefer another site, spin or path than r²SCAN's. DD-PBE0 is PBE0 with 1/ε∞ of exact exchange, here 0.27. A full shell with a wide gap was tested for a magnetic state only in r²SCAN. There is no spin–orbit coupling, and no thermal or zero-point term. A cell's highest filled and lowest empty Kohn–Sham levels are given where they lie at the guest, shifted for its images, which can put them outside the gap.", "cells": "The film is modelled by 5 periodic cells, with no surface, which were chosen from 12 for a low energy and a wide gap. Each was built from chosen groups, with no dangling bond, by Wooten, Winer and Weaire's bond switching on our own rough springs, at a chosen 1.75 g/cm³, so its chemistry is assumed, and a deposited film has more defects. The learned potential PET-MAD-S 1.6 then relaxed each, with or without a brief anneal, and kept whichever of 20 or more local disturbances lowered it, and r²SCAN+rVV10 relaxed it to zero stress. This record uses 2 of them.", "check_against_measurements": "We found no measured energy of solution or charge level to check these against. Ten ions' bonds in silica, two silicate glasses and As₂Se₃ were a mean of 3.7% from those in X-ray absorption, and mostly too long, which missed our mark of 3%. The measured ions have compensating charges nearby, which these lack, and six are in a glass of another composition.", "known_errors": "Cells scatter by a median 0.14 eV, and in 10 trials another seed's first search moved the stablest energy by a mean of 0.15 eV (each about 6% of a typical one), and at worst by 0.65 eV. In cells four times as large, 9 energies at charge +1 moved by a mean of 0.02 eV (about 1%), 16 at +2 by 0.10 eV (2%), and 10 at higher charges by 0.25 eV (5%), and at worst by 0.53 eV. About a tenth of charged sites have a potential that is centred away from the guest, and can be further off. VASP's r²SCAN, at the same structures, differed from 21 energies of solution by a mean of 0.04 eV (1.5%). A search twice as hard found a site over 0.1 eV lower for 16 of 81 charges, and ended that much higher for 3. Real films have rarer and deeper sites, and other defects, than a few small cells do, and their density may differ.", "film_alone": {"atoms_in_a_cell": {"C": 96, "H": 54}, "density_g_per_cm3": 1.75, "r²SCAN_permittivity_at_Γ_as_a_median_of_three_cells": {"static": 3.82, "optical": 3.73}, "gap_at_Γ_eV": {"r²SCAN": 2.42, "r²SCAN+rVV10": 2.41, "PBEsol": 2.22, "HSE06": 3.15, "DD-PBE0": 4.03}}, "definitions": "An energy of solution is that of moving one atom from its own crystal (bcc Nb, relaxed in each semilocal method on a dense mesh), or from the vacuum, to the lowest site found in a cell. Any electrons go to or from the middle of that method's gap. A real contact sets another Fermi level, and each eV higher adds the charge × 1 eV, so a negative energy needn't mean that the metal dissolves. A charge is the whole cell's, and needn't be the guest's oxidation state. Its images are corrected by Kumagai and Oba's scheme. Charges from 0 to +2 were tried. A learned potential relaxed over 100 starts in a cell, in its voids and its bonds, and at each charge r²SCAN relaxed the lowest few and some others. In cell 1 r²SCAN also started from low sites found there for Ba. The guest replaces no atom, so a slow reaction with the film could end lower. A charge has values only if r²SCAN leaves no loose electron, hole or spin in the film in at least half of the cells, though the film's own bonds may take up or give a pair of electrons. A level under 0 or over the gap lies in a band. Two of the film's atoms count as bonded up to 0.33 Å over their covalent radii's sum, unless both are Si, Ge, B or P and they share two or more N, O or C neighbours. A bond is listed as broken or made only if their distance also changes by over 0.5 Å, and a metal's contacts with metals, Si or Ge aren't listed.", "stablest_charge_at_mid-gap": {"r²SCAN": "0", "r²SCAN+rVV10": "0", "PBEsol": "0", "HSE06": "0", "DD-PBE0": "0"}, "its_mean_energy_of_solution_eV": {"from_its_crystal": {"r²SCAN": 1.32, "r²SCAN+rVV10": 1.23, "PBEsol": 1.57}, "from_the_free_atom": {"r²SCAN": -5.1, "r²SCAN+rVV10": -5.53, "PBEsol": -6.13, "HSE06": -4.65, "DD-PBE0": -4.6}}, "references'_moments_μB": {"the_free_atom": 5.0}, "mean_charge_levels_over_the_valence_edge_eV": {"r²SCAN": {"+2/+1": -1.01, "+1/0": 0.21}, "r²SCAN+rVV10": {"+2/+1": -1.0, "+1/0": 0.19}, "PBEsol": {"+2/+1": -1.18, "+1/0": 0.5}, "HSE06": {"+2/+1": -1.0, "+1/0": 0.76}, "DD-PBE0": {"+2/+1": -0.62, "+1/0": 1.18}}, "methods_agree_on": {"the_stablest_charge": true, "the_sign_from_its_crystal": true, "the_sign_from_the_free_atom": true}, "by_charge": {"0": {"mean_from_its_crystal_eV": {"r²SCAN": 1.32, "r²SCAN+rVV10": 1.23, "PBEsol": 1.57}, "mean_from_the_free_atom_eV": {"r²SCAN": -5.1, "r²SCAN+rVV10": -5.53, "PBEsol": -6.13, "HSE06": -4.65, "DD-PBE0": -4.6}, "r²SCAN_lowest_sites": {"cell 1": {"from_its_crystal_eV": 2.08, "film's_bonds_changed": {"broken": {"C–H": 1}}, "neighbours_Å": "H 1.80, C 2.14, C 2.15, C 2.22, C 2.27, H 2.37", "guest's_Bader_charge_e": 1.62, "cell's_moment_μB": 1.0, "guest's_Hirshfeld_moment_μB": 0.71, "highest_filled_level": {"over_the_film's_valence_edge_eV": 0.57, "share_on_the_guest": 0.51}, "lowest_empty_level": {"over_the_film's_valence_edge_eV": 1.99, "share_on_the_guest": 0.34}, "atoms_within_3.6_Å_of_the_guest_xyz": "H 0.88 0.36 -1.53; C 0.60 1.31 1.58; C 1.28 0.01 1.73; C -2.01 -0.65 0.68; C -1.98 0.78 0.78; H 0.06 -2.02 1.24; C -2.13 1.68 -0.26; H -0.66 1.00 -2.48; H 1.14 2.19 1.25; C -0.33 -1.86 2.26; H 0.76 -2.85 -0.40; C 0.57 -0.77 2.85; C -1.79 -1.39 2.03; C -0.46 1.45 2.67; H -1.15 -1.53 -2.49; C -1.94 1.42 2.12; H 2.83 -1.53 0.02; C -1.72 0.80 -2.61; C 2.69 -0.34 1.77; C -2.53 1.20 -1.62; C -3.38 -1.13 0.15"}, "cell 2": {"from_its_crystal_eV": 0.57, "film's_bonds_changed": {"broken": {"C–C": 2, "C–H": 1}, "made": {"C–H": 1}}, "neighbours_Å": "C 2.16, C 2.25, C 2.28, C 2.29, C 2.29, C 2.33, C 2.34, H 2.35, C 2.41, C 2.54", "guest's_Bader_charge_e": 1.67, "cell's_moment_μB": 1.0, "guest's_Hirshfeld_moment_μB": 0.01, "lowest_empty_level": {"over_the_film's_valence_edge_eV": 1.67, "share_on_the_guest": 0.25}, "atoms_within_3.6_Å_of_the_guest_xyz": "C -0.37 2.10 -0.34; C 0.04 1.57 -1.62; C 0.84 2.07 0.45; C 1.21 0.29 1.92; C -2.09 -0.65 -0.66; C 0.24 -0.74 2.19; C -1.53 1.72 0.40; H 1.06 -1.99 0.69; C -1.31 -1.09 -1.70; C 1.43 1.27 -1.54; H -2.15 -1.34 0.17; C -0.32 -2.06 -1.45; C -1.05 -0.35 2.47; C 0.47 -2.15 1.63; C 0.95 1.86 1.98; H -0.60 1.45 -2.47; C 2.01 2.21 -0.49; H -1.34 -0.63 -2.69; H 2.92 -0.64 -0.84; H -1.12 0.63 2.87; H 1.10 -0.58 -2.96; C -0.85 -2.87 1.18; H 1.98 0.96 -2.42; C -0.78 -3.21 -0.40; C 2.68 0.08 2.03; C -1.52 2.50 1.70; C -3.31 0.21 -0.75; C -3.00 1.61 -0.08; C -2.24 -1.10 2.38; C -0.31 2.37 2.62"}}}, "+1": {"mean_from_its_crystal_eV": {"r²SCAN": 2.32, "r²SCAN+rVV10": 2.24, "PBEsol": 2.18}, "mean_from_the_free_atom_eV": {"r²SCAN": -4.1, "r²SCAN+rVV10": -4.52, "PBEsol": -5.52, "HSE06": -3.84, "DD-PBE0": -3.77}, "r²SCAN_lowest_sites": {"cell 1": {"from_its_crystal_eV": 3.07, "charge_correction_in_that_eV": 0.49, "film's_bonds_changed": {"broken": {"C–C": 1}}, "neighbours_Å": "C 2.16, C 2.19, C 2.23, C 2.27, C 2.30, C 2.36, C 2.37", "guest's_Bader_charge_e": 1.65, "cell's_moment_μB": 0, "highest_filled_level": {"over_the_film's_valence_edge_eV": -0.8, "share_on_the_guest": 0.35}, "lowest_empty_level": {"over_the_film's_valence_edge_eV": 0.49, "share_on_the_guest": 0.3}, "atoms_within_3.6_Å_of_the_guest_xyz": "C 1.10 1.10 -1.51; C -0.04 -0.53 2.12; C -1.37 -0.93 -1.49; C 0.75 -1.54 1.48; C 1.83 -0.13 -1.39; C -1.97 0.35 -1.25; C 1.01 -1.20 -1.77; C 0.33 -2.41 0.47; H -1.12 -0.77 2.15; C -0.22 -0.75 -2.52; C -0.04 0.83 -2.58; C -1.38 1.33 -2.14; C -1.06 -2.72 0.13; H 1.56 2.07 -1.43; H 1.80 -1.58 1.76; C -1.81 -2.19 -0.85; C -3.05 0.82 -0.42; H -1.02 2.98 0.55; H -1.58 1.18 2.78; C 3.26 -0.37 -1.03; H 3.32 -0.88 -0.07; C 0.58 -0.08 3.41; H 1.57 2.99 0.75; H -3.45 0.19 0.36; H 1.63 0.14 3.18"}, "cell 2": {"from_its_crystal_eV": 1.58, "charge_correction_in_that_eV": 0.5, "film's_bonds_changed": {"broken": {"C–C": 1}}, "neighbours_Å": "H 2.12, C 2.15, C 2.16, C 2.22, C 2.23, C 2.25, C 2.29", "guest's_Bader_charge_e": 1.71, "cell's_moment_μB": 0, "lowest_empty_level": {"over_the_film's_valence_edge_eV": 0.56, "share_on_the_guest": 0.37}, "atoms_within_3.6_Å_of_the_guest_xyz": "H 0.77 -1.68 1.03; C -0.19 -0.09 2.14; C -0.67 -1.74 -1.10; C -0.70 2.09 0.31; C -0.40 1.92 -1.07; C -1.62 -0.69 -1.40; C 1.04 1.73 -1.09; C -1.54 0.38 1.81; C 0.88 0.86 2.17; C -2.45 -0.36 -0.35; C 0.11 -1.64 1.96; C 0.53 2.33 1.01; H 2.57 -0.12 -0.48; H 0.75 -0.20 -2.53; C -1.86 1.81 1.20; H -2.59 -1.18 0.33; H -1.65 -0.24 -2.38; H -1.09 1.95 -1.90; H 1.53 1.58 -2.04; C -1.18 -2.82 -0.01; C 1.63 2.63 -0.01; C -1.20 -2.40 1.55; C -0.02 -2.15 -2.37; C 0.97 -1.17 -2.99; C 2.31 0.55 2.41; C 3.45 -0.05 0.17; C 0.62 2.32 2.50; C -2.58 -0.46 2.43"}}}, "+2": {"mean_from_its_crystal_eV": {"r²SCAN": 4.54, "r²SCAN+rVV10": 4.45, "PBEsol": 4.47}, "mean_from_the_free_atom_eV": {"r²SCAN": -1.88, "r²SCAN+rVV10": -2.31, "PBEsol": -3.23, "HSE06": -1.26, "DD-PBE0": -1.14}, "r²SCAN_lowest_sites": {"cell 1": {"from_its_crystal_eV": 5.34, "charge_correction_in_that_eV": 1.81, "film's_bonds_changed": {"broken": {"C–C": 1}}, "neighbours_Å": "C 2.21, C 2.22, C 2.22, C 2.26, C 2.29, C 2.33, C 2.35", "guest's_Bader_charge_e": 1.73, "cell's_moment_μB": 1.0, "guest's_Hirshfeld_moment_μB": 0.7, "lowest_empty_level": {"over_the_film's_valence_edge_eV": -1.19, "share_on_the_guest": 0.38}, "atoms_within_3.6_Å_of_the_guest_xyz": "C -0.06 -0.43 2.17; C -1.45 -0.71 -1.52; C 1.05 1.28 -1.49; C 1.01 -1.00 -1.76; C 0.73 -1.46 1.61; C 1.83 0.10 -1.43; C 0.36 -2.27 0.53; H -1.14 -0.63 2.21; C -2.10 0.55 -1.36; C -0.24 -0.54 -2.49; C -1.06 -2.49 0.13; C -0.08 1.03 -2.56; C -1.83 -1.98 -0.86; H 1.43 2.27 -1.29; C -1.42 1.53 -2.15; H 1.77 -1.51 1.91; C -3.16 1.00 -0.52; H 3.31 -0.62 -0.09; H -1.04 3.19 0.54; C 3.26 -0.13 -1.07; C 0.57 0.11 3.43; H -1.58 1.37 2.78; H 1.62 0.33 3.18"}, "cell 2": {"from_its_crystal_eV": 3.75, "charge_correction_in_that_eV": 1.71, "film's_bonds_changed": {"broken": {"C–C": 2, "C–H": 1}, "made": {"C–H": 1}}, "neighbours_Å": "C 2.21, H 2.23, C 2.25, C 2.26, C 2.26, C 2.34, C 2.35, C 2.42, C 2.43", "guest's_Bader_charge_e": 1.71, "cell's_moment_μB": 1.0, "guest's_Hirshfeld_moment_μB": 0.04, "atoms_within_3.6_Å_of_the_guest_xyz": "C -0.40 2.16 -0.21; H 1.10 -1.79 0.73; C 0.24 -0.47 2.18; C 0.01 1.69 -1.51; C -2.13 -0.41 -0.65; C -1.36 -0.86 -1.70; C -0.37 -1.84 -1.41; C 0.83 2.20 0.57; C 1.21 0.56 2.04; C 1.40 1.45 -1.44; H -2.23 -1.14 0.14; C 0.49 -1.90 1.68; C -1.60 2.01 0.49; C -1.08 -0.04 2.39; H -0.64 1.61 -2.37; C -0.87 -2.62 1.22; H 2.91 -0.43 -0.77; H -1.39 -0.42 -2.69; C 0.94 2.10 2.09; H 1.06 -0.36 -2.91; C -0.83 -2.99 -0.35; C 1.97 2.39 -0.38; H -1.13 0.93 2.84; H 1.97 1.10 -2.28; C -2.25 -0.81 2.38; C 2.67 0.32 2.11; C -3.34 0.48 -0.70; C -2.15 -2.05 1.80; C 0.29 -2.28 -2.69; C -3.03 1.87 -0.01"}}}}, "doubts": ["Some of these results are doubtful; see the notes after them."], "notes_on_the_results": {"doubts": ["No lower charge than the stablest was tried.", "At charge +2 in cell 2, the program questions the state or energy in HSE06 and DD-PBE0 (gap_may_close)."]}, "run_times": ["the guest's starting places, by geometry alone, 2 runs: 16 to 18 s each on 4 vCPUs (AMD EPYC 9755).", "relaxations with a learned potential, and not DFT, 12 runs (151 atoms): 6 to 34 s each on one shared H100.", "relaxations at each charge, in r²SCAN at the searches' cutoff, in our DFT code, 2 runs (151 atoms): 129 to 162 s each on one H100.", "relaxations at each charge, in r²SCAN at the searches' cutoff, in our DFT code, 4 runs (151 atoms): 257 to 869 s each on 4 vCPUs (AMD EPYC 9755).", "single points in r²SCAN, then r²SCAN+rVV10, then PBEsol, with the search for lower states, in our DFT code, 8 runs (150 to 151 atoms): 64 to 232 s each on 8 vCPUs (AMD EPYC, AMD EPYC 9755).", "single points in HSE06, then DD-PBE0, with the search for lower states, in our DFT code, 2 runs (150 atoms): 14 s each on one H200.", "relaxations of the film with the guest taken out, in r²SCAN at the searches' cutoff, in our DFT code, 2 runs (150 atoms): 232 to 261 s each on 4 vCPUs (AMD EPYC 9755).", "single points in HSE06, then DD-PBE0, with the search for lower states, in our DFT code, 6 runs (151 atoms): 22 to 35 s each on one H100.", "single points in r²SCAN, with the search for lower states, in our DFT code (150 atoms): 248 s on 8 vCPUs (AMD EPYC 9755).", "the free atom in r²SCAN, in our DFT code (1 atoms): 62 s on 8 vCPUs (AMD EPYC).", "the free atom in r²SCAN+rVV10, in our DFT code (1 atoms): 88 s on 8 vCPUs (AMD EPYC).", "the free atom in PBEsol, in our DFT code (1 atoms): 135 s on 8 vCPUs (AMD EPYC).", "the free atom in HSE06, in our DFT code (1 atoms): 79 s on 8 vCPUs (AMD EPYC).", "the free atom in DD-PBE0, in our DFT code (1 atoms): 92 s on 8 vCPUs (AMD EPYC 9755).", "the guest's own crystal, relaxed in r²SCAN, in our DFT code (1 atoms): 11 s on 8 vCPUs (AMD EPYC).", "the guest's own crystal, relaxed in r²SCAN+rVV10, in our DFT code (1 atoms): 13 s on 8 vCPUs (AMD EPYC).", "the guest's own crystal, relaxed in PBEsol, in our DFT code (1 atoms): 10 s on 8 vCPUs (AMD EPYC)."]}